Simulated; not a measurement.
{"formula": "NaPdZr2F11", "space_group": "C2/m", "property": "Bader charges", "method": {"name": "r²SCAN, with Bader's analysis of the density", "program": "our DFT code", "known_error": "In our tests on over 100 crystals, our DFT code's and VASP's mean charges of an element differed by 0.01 e in the median, and by about 0.3 e at most, in perchlorates, where our DFT code's match a calculation with all the electrons."}, "notes": ["A Bader charge is not an oxidation state: in a salt it's usually smaller, and in an alloy it also counts how the atoms share the space.", "Our own script averages the atoms' charges, and gives any maximum of the density on a bond between two like atoms of a non-metal or metalloid to those atoms.", "The remaining notes are on the crystal's structure and ground state.", "r²SCAN can choose the wrong magnetic order, or give one to a crystal that really has none."], "caution": "The crystal's structure or ground state is in some doubt; see the notes after the results.", "values": {"mean_charges_e": {"Na": 0.92, "Pd": 1.41, "Zr": 2.9, "F": -0.74}, "mean_basin_volumes_Å3": {"Na": 8.6, "Pd": 15.0, "Zr": 9.5, "F": 15.9}}, "structure": {"cell": {"a": 9.29, "b": 6.86, "c": 7.857, "beta": 116.05}, "sites": [["Na", "2a", 0, 0, 0], ["Pd", "2c", 0, 0, 0.5], ["Zr", "4i", 0.4995, 0, 0.2308], ["F", "2d", 0, 0.5, 0.5], ["F", "4g", 0, 0.3316, 0], ["F", "4i", 0.2589, 0, 0.652], ["F", "4i", 0.265, 0, 0.1072], ["F", "8j", 0.0097, 0.2098, 0.2995]], "relaxed_in": "r²SCAN", "starting_structure": "a measured one from the Crystallography Open Database"}, "ground_state": {"method": "r²SCAN", "program": "our DFT code", "energy_above_hull_meV_per_atom": 12, "magnetic_order": "antiferromagnetic"}, "notes_on_the_results": {"notes": ["The basins leave out 3% of the cell, where the density is under 0.001 electrons per bohr³.", "The remaining notes are on the crystal's structure and ground state.", "Without a U, the gap in r²SCAN of a compound with moments on an open d shell can be several times too narrow."]}, "run_times": {"this_property": ["Our DFT code, r²SCAN single point with Bader charges (30 atoms, 96 k-points, spin-polarised): 72 s on 16 vCPUs (AMD EPYC)."]}}